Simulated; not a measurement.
{"formula": "TiSbTe4", "space_group": "C2/m", "property": "Bader charges", "method": {"name": "r²SCAN+rVV10, with Bader's analysis of the density", "program": "our DFT code", "known_error": "In our tests on over 100 crystals, our DFT code's and VASP's mean charges of an element differed by 0.01 e in the median, and by about 0.3 e at most, in perchlorates, where our DFT code's match a calculation with all the electrons."}, "notes": ["Sites are numbered by element in the order of the structure's list, and are given only where an element's atoms differ by 0.05 e or more.", "A Bader charge is not an oxidation state: in a salt it's usually smaller, and in an alloy it also counts how the atoms share the space.", "Our own script averages the atoms' charges, and gives any maximum of the density on a bond between two like atoms of a non-metal or metalloid to those atoms.", "Electrons between the atoms, as in an electride, count as an atom's unless the density has a maximum there.", "The values leave out spin–orbit coupling."], "structure": {"cell": {"a": 14.406, "b": 3.9, "c": 7.326, "beta": 118.63}, "sites": [["Ti", "2a", 0, 0, 0], ["Sb", "2d", 0, 0.5, 0.5], ["Te", "4i", 0.1356, 0, 0.8283], ["Te", "4i", 0.3713, 0, 0.7221]], "relaxed_in": "r²SCAN+rVV10", "starting_structure": "a calculated one from the Alexandria database"}, "values": {"mean_charges_e": {"Ti": 1.5, "Sb": 0.61, "Te": -0.53}, "charges_of_unlike_sites_e": {"Te1": -0.44, "Te2": -0.61}, "mean_basin_volumes_Å3": {"Ti": 11.2, "Sb": 23.8, "Te": 36.4}}, "ground_state": {"method": "r²SCAN+rVV10", "program": "our DFT code", "energy_above_hull_meV_per_atom": 50, "magnetic_order": "none"}, "run_times": {"this_property": ["Our DFT code, r²SCAN+rVV10 single point with Bader charges (6 atoms, 512 k-points): 12 s on 16 vCPUs (AMD EPYC)."]}}